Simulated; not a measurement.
{"formula": "ScAu3Zn2", "space_group": "P-3m1", "property": "Bader charges", "method": {"name": "r²SCAN, with Bader's analysis of the density", "program": "our DFT code", "known_error": "In our tests on over 100 crystals, our DFT code's and VASP's mean charges of an element differed by 0.01 e in the median, and by about 0.3 e at most, in perchlorates, where our DFT code's match a calculation with all the electrons."}, "notes": ["Sites are numbered by element in the order of the structure's list, and are given only where an element's atoms differ by 0.05 e or more.", "A Bader charge is not an oxidation state: in a salt it's usually smaller, and in an alloy it also counts how the atoms share the space.", "Our own script averages the atoms' charges, and gives any maximum of the density on a bond between two like atoms of a non-metal or metalloid to those atoms.", "Electrons between the atoms, as in an electride, count as an atom's unless the density has a maximum there.", "The values leave out spin–orbit coupling."], "structure": {"cell": {"a": 4.527, "c": 11.422}, "sites": [["Sc", "2d", "1/3", "2/3", 0.1725], ["Au", "2c", 0, 0, 0.2721], ["Au", "2d", "1/3", "2/3", 0.4276], ["Au", "2d", "1/3", "2/3", 0.9266], ["Zn", "1a", 0, 0, 0], ["Zn", "1b", 0, 0, 0.5], ["Zn", "2d", "1/3", "2/3", 0.6734]], "relaxed_in": "r²SCAN", "starting_structure": "a calculated one from the Alexandria database"}, "values": {"mean_charges_e": {"Sc": 1.68, "Au": -0.89, "Zn": 0.5}, "charges_of_unlike_sites_e": {"Au1": -0.99, "Au2": -0.65, "Au3": -1.05, "Zn1": 0.43, "Zn2": 0.65, "Zn3": 0.46}, "mean_basin_volumes_Å3": {"Sc": 10.3, "Au": 22.1, "Zn": 12.4}}, "ground_state": {"method": "r²SCAN", "program": "our DFT code", "energy_above_hull_meV_per_atom": 45, "magnetic_order": "none"}, "run_times": {"this_property": ["Our DFT code, r²SCAN single point with Bader charges (12 atoms, 605 k-points): 33 s on 4 vCPUs (AMD EPYC)."]}}